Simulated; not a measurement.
{"formula": "Y4IrCl5", "space_group": "C2/m", "property": "Bader charges", "method": {"name": "r²SCAN+rVV10, with Bader's analysis of the density", "program": "our DFT code", "known_error": "In our tests on over 100 crystals, our DFT code's and VASP's mean charges of an element differed by 0.01 e in the median, and by about 0.3 e at most, in perchlorates, where our DFT code's match a calculation with all the electrons."}, "notes": ["Sites are numbered by element in the order of the structure's list, and are given only where an element's atoms differ by 0.05 e or more.", "A Bader charge is not an oxidation state: in a salt it's usually smaller, and in an alloy it also counts how the atoms share the space.", "Our own script averages the atoms' charges, and gives any maximum of the density on a bond between two like atoms of a non-metal or metalloid to those atoms.", "Electrons between the atoms, as in an electride, count as an atom's unless the density has a maximum there.", "The values leave out spin–orbit coupling.", "The remaining notes are on the crystal's structure and ground state.", "Without a U, r²SCAN+rVV10 can turn an insulating oxide or halide with moments into a metal.", "r²SCAN+rVV10 can give a metal moments that are too large, or that the real one lacks, and can choose the wrong order."], "caution": "The crystal's structure or ground state is in some doubt; see the notes after the results.", "structure": {"cell": {"a": 17.751, "b": 3.892, "c": 8.165, "beta": 105.6}, "sites": [["Y", "4i", 0.1557, 0, 0.0921], ["Y", "4i", 0.4961, 0, 0.7695], ["Ir", "2a", 0, 0, 0], ["Cl", "2c", 0, 0, 0.5], ["Cl", "4i", 0.3245, 0, 0.1442], ["Cl", "4i", 0.3242, 0, 0.664]], "relaxed_in": "r²SCAN+rVV10", "starting_structure": "a calculated one from the Alexandria database"}, "values": {"mean_charges_e": {"Y": 1.78, "Ir": -2.99, "Cl": -0.83}, "charges_of_unlike_sites_e": {"Y1": 1.83, "Y2": 1.73, "Cl1": -0.87, "Cl2": -0.84, "Cl3": -0.8}, "mean_basin_volumes_Å3": {"Y": 16.1, "Ir": 37.1, "Cl": 33.0}}, "ground_state": {"method": "r²SCAN+rVV10", "program": "our DFT code", "energy_above_hull_meV_per_atom": 33, "magnetic_order": "ferromagnetic", "kind_of_order_is_decided_in_this_method": false}, "notes_on_the_results": {"notes": ["The remaining notes are on the crystal's structure and ground state.", "The magnetic order is undecided, since the lowest states are too close to rank with confidence."]}, "run_times": {"this_property": ["Our DFT code, r²SCAN+rVV10 single point with Bader charges (10 atoms, 405 k-points, spin-polarised): 1.9 min on 16 vCPUs (Intel Xeon)."]}}